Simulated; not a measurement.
{"formula": "HfPd4Au2", "space_group": "P1", "property": "electric field gradients and quadrupole couplings", "method": {"name": "r²SCAN", "program": "our DFT code", "known_error": "These runs use's own PAW data, which differ from the ground state's."}, "notes": ["The gradients are for atoms at rest. Vzz is the tensor's principal value of largest size. A coupling is the size of eQVzz/h, for the isotope's tabulated quadrupole moment Q (Stone, IAEA, INDC(NDS)-0833, 2021). A site's number counts its element's sites in the structure's order.", "Spin–orbit coupling is left out, which can move the gradients at and beside Hf and Au. In our tests it moved some heavy elements' by next to nothing, and Bi's in Bi₂Se₃ by over half."], "caution": "Some of these results are doubtful; see the notes after them.", "structure": {"cell": {"a": 5.66, "b": 6.367, "c": 6.97, "alpha": 111.48, "beta": 91.09, "gamma": 102.51}, "sites": [["Hf", "1a", 0, 0, 0], ["Hf", "1a", 0.4052, 0.6987, 0.5784], ["Pd", "1a", 0.0533, 0.2735, 0.44], ["Pd", "1a", 0.1975, 0.8488, 0.295], ["Pd", "1a", 0.2673, 0.1135, 0.7179], ["Pd", "1a", 0.3404, 0.4142, 0.1513], ["Pd", "1a", 0.4877, 0.9865, 0.008], ["Pd", "1a", 0.5461, 0.2866, 0.4438], ["Pd", "1a", 0.7657, 0.1216, 0.722], ["Pd", "1a", 0.91, 0.7027, 0.5841], ["Au", "1a", 0.1282, 0.5594, 0.8683], ["Au", "1a", 0.6273, 0.5549, 0.8664], ["Au", "1a", 0.6994, 0.8544, 0.2993], ["Au", "1a", 0.8389, 0.4088, 0.1576]], "relaxed_in": "r²SCAN", "starting_structure": "a calculated one from the Alexandria database"}, "values": {"sites": {"Hf1": {"Vzz_1e21_V_per_m2": -6.27, "asymmetry": 0.12, "isotope": "177Hf", "quadrupole_coupling_size_MHz": 511, "highest_NQR_line_MHz": 109}, "Hf2": {"Vzz_1e21_V_per_m2": -8.62, "asymmetry": 0.13, "isotope": "177Hf", "quadrupole_coupling_size_MHz": 702, "highest_NQR_line_MHz": 150}, "Pd1": {"Vzz_1e21_V_per_m2": 5.46, "asymmetry": 0.7, "isotope": "105Pd", "quadrupole_coupling_size_MHz": 87.1, "highest_NQR_line_MHz": 24.2}, "Pd2": {"Vzz_1e21_V_per_m2": 11.6, "asymmetry": 0.18, "isotope": "105Pd", "quadrupole_coupling_size_MHz": 185, "highest_NQR_line_MHz": 55.2}, "Pd3": {"Vzz_1e21_V_per_m2": -6.26, "asymmetry": 0.3, "isotope": "105Pd", "quadrupole_coupling_size_MHz": 99.9, "highest_NQR_line_MHz": 29.5}, "Pd4": {"Vzz_1e21_V_per_m2": 7.3, "asymmetry": 0.33, "isotope": "105Pd", "quadrupole_coupling_size_MHz": 116, "highest_NQR_line_MHz": 34.2}, "Pd5": {"Vzz_1e21_V_per_m2": 9.05, "asymmetry": 0.69, "isotope": "105Pd", "quadrupole_coupling_size_MHz": 144, "highest_NQR_line_MHz": 40.2}, "Pd6": {"Vzz_1e21_V_per_m2": 6.89, "asymmetry": 0.07, "isotope": "105Pd", "quadrupole_coupling_size_MHz": 110, "highest_NQR_line_MHz": 32.9}, "Pd7": {"Vzz_1e21_V_per_m2": -5.46, "asymmetry": 0.81, "isotope": "105Pd", "quadrupole_coupling_size_MHz": 87.1, "highest_NQR_line_MHz": 23.8}, "Pd8": {"Vzz_1e21_V_per_m2": -8.45, "asymmetry": 0.93, "isotope": "105Pd", "quadrupole_coupling_size_MHz": 135, "highest_NQR_line_MHz": 36.1}, "Au1": {"Vzz_1e21_V_per_m2": -11.4, "asymmetry": 0.4, "Vzz_axis": "at 38° to its shortest bond (to Pd)", "isotope": "197Au", "quadrupole_coupling_size_MHz": 150, "highest_NQR_line_MHz": 77.2}, "Au2": {"Vzz_1e21_V_per_m2": 8.85, "asymmetry": 0.95, "Vzz_axis": "at 50° to its shortest bond (to Pd)", "isotope": "197Au", "quadrupole_coupling_size_MHz": 117, "highest_NQR_line_MHz": 66.7}, "Au3": {"Vzz_1e21_V_per_m2": 14.1, "asymmetry": 0.68, "Vzz_axis": "towards a neighbouring Hf", "isotope": "197Au", "quadrupole_coupling_size_MHz": 187, "highest_NQR_line_MHz": 100}, "Au4": {"Vzz_1e21_V_per_m2": 12.5, "asymmetry": 0.45, "Vzz_axis": "along its bonds to Au and Hf", "isotope": "197Au", "quadrupole_coupling_size_MHz": 165, "highest_NQR_line_MHz": 85.4}}}, "ground_state": {"method": "r²SCAN", "program": "our DFT code", "energy_above_hull_meV_per_atom": 45, "magnetic_order": "none"}, "notes_on_the_results": {"notes": ["By Löwdin's projections in our DFT code, Au1's d orbitals hold 9.65 electrons, and dxy + dx²−y² − (dxz + dyz)/2 − dz² is −0.03, with z along the axis of Vzz; Au3's d orbitals hold 9.67 electrons, and dxy + dx²−y² − (dxz + dyz)/2 − dz² is +0.07, with z along the axis of Vzz; Au4's d orbitals hold 9.69 electrons, and dxy + dx²−y² − (dxz + dyz)/2 − dz² is +0.07, with z along the axis of Vzz. These counts move charge from anions to cations, so they compare only between sites with like neighbours, and to about 0.03 electron. A positive imbalance makes Vzz more positive, but uneven p orbitals, which aren't counted, often outweigh it.", "The gradient at Pd1, Pd2, Pd3, Pd4, Pd5, Pd6, Pd7 and Pd8 is what is left of large parts that cancel. In our repeats of gradients over 0.3 × 10²¹ V/m² that passed our other checks, our DFT code's and VASP's sizes differed by over a quarter at 3 of 36 sites of Pd.", "The gradient at Au1, Au2, Au3 and Au4 is less sure than the known error says. Those of linear gold(I) were 11 to 38% too small, and those of square-planar gold(III) up to 1.9 mm/s off, most of all where the measured one is near zero.", "At Hf1, Hf2, Pd1, Pd2, Pd3, Pd4, Pd5, Pd6, Pd7 and Pd8, a coarser mesh of k-points may change the gradient by up to a quarter, or by 0.04 × 10²¹ V/m² where it is small.", "Where the asymmetry is near 1, Vzz's sign and axis say little."]}, "run_times": {"this_property": ["Our DFT code, r²SCAN single point with electric field gradients (14 atoms, 864 k-points): 3.8 min on 16 vCPUs (Intel Xeon).", "Our DFT code, r²SCAN single point with electric field gradients on a coarser k-mesh as a check (14 atoms, 432 k-points): 2.9 min on 16 vCPUs (Intel Xeon).", "Our DFT code, r²SCAN single point (14 atoms, 432 k-points): 2.8 min on 16 vCPUs (Intel Xeon).", "Together these used 2.5 vCPU-hours."]}}